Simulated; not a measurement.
{"formula": "Li4P2S6", "space_group": "P-3m1", "property": "point defect", "of": {"defect": "Li vacancy", "site": ["Li", "6h", 0.3335, 0, 0.5]}, "method": {"name": "HSE06 supercell at one k-point, with the atoms held where r²SCAN left them after a search in PBEsol, and corrected for its size", "program": "VASP 6.6.1, with our DFT code for the band gap and the permittivities, and pydefect 0.10.1 for the correction", "known_error": "This sort of defect wasn't checked systematically, but donors' levels deeper than 0.1 eV were 0.3 eV from measured ones on average, and anion vacancies' 0.5 eV; it binds localised holes less deeply than our study in r²SCAN, by up to 2 eV in the widest gaps."}, "notes": ["The remaining notes are on the crystal's structure and ground state.", "The gap in r²SCAN is typically 20 to 30% too narrow, by our tests."], "caution": "Some of these results are doubtful; see the notes after them.", "structure": {"cell": {"a": 10.541, "c": 6.608}, "sites": [["Li", "6g", 0.3331, 0, 0], ["Li", "6h", 0.3335, 0, 0.5], ["P", "2c", 0, 0, 0.3302], ["P", "2d", "1/3", "2/3", 0.1654], ["P", "2d", "1/3", "2/3", 0.8239], ["S", "6i", 0.1082, 0.8918, 0.7412], ["S", "6i", 0.2253, 0.7747, 0.2392], ["S", "6i", 0.4416, 0.5584, 0.7534]], "relaxed_in": "r²SCAN", "starting_structure": "a calculated one from the Materials Cloud three-dimensional crystals database, as copied in the data set Massive Atomic Diversity"}, "values": {"host_band_gap_eV": 3.72, "stable_charges": [0, -1], "further_charges_may_be_stable": true, "transition_levels": [{"charges": "0/-1", "above_valence_band_eV": null, "below_conduction_band_eV": null}]}, "ground_state": {"method": "r²SCAN", "program": "our DFT code", "energy_above_hull_meV_per_atom": 0, "magnetic_order": "none"}, "notes_on_the_results": {"notes": ["Charges from +3 to −1 were calculated, in a supercell of 72 atoms whose images lie 10.5 Å apart. There, at one mean-value k-point, away from Γ, VASP relaxed 16 defect structures with PBEsol, and then, with r²SCAN, the best at each charge that the defect held. A relaxation stops, often at its first step in the second functional, once it is predicted to gain under 4 meV more in the first or 8 meV in the second, and that gain is counted. One that runs out of steps may have up to 50 meV left. The size correction (after Kumagai and Oba) uses a static permittivity of 9.2 to 11.3 by axis. Of two sites it is on the one that is lowest at a charge of +1, by 0.12 eV in PBEsol. Its other charges were started only there, and on another site its levels may differ.", "VASP then ran HSE06 on two of the defect's structures and on the perfect cell, with the atoms held. Those are the states that were stable in r²SCAN or might become so, and the hybrid hasn't tested any other charge. The valence-band top is the perfect cell's highest level, moved by r²SCAN's step from its k-point to the true top, and the gap of 3.7 eV is HSE06's by our DFT code.", "As the Fermi level rises through the gap, the defect's charge goes from 0 to −1. (0/−1) isn't settled: at a charge of 0, the study in r²SCAN, with self-interaction taken out, traps its hole, and the hybrid binds it less than that study does, and by under 0.6 eV if at all, on a structure from that study. It isn't known whether the defect can turn positive.", "Counting from the valence-band top, the study from r²SCAN's energies, in the same gap, has (0/−1) at 0.58 eV. That study's energy at a charge of 0 isn't plain r²SCAN's, whose self-interaction tends to spread a carrier. The trapped hole's energy is taken from its orbital, as calculated in the same structure without that carrier.", "At a charge of −1, its 6 nearest S (at first 2.60 to 2.68 Å away) move by under 0.05 Å on average.", "With self-interaction taken out, the study in r²SCAN traps a hole 0.58 eV from the valence-band top, at a charge of 0. Methods can differ by half an eV or more on such a carrier, even on one structure.", "These further numbers aren't settled. A state at a charge of 0 isn't counted, since a carrier is bound less than in r²SCAN with its self-interaction taken out. If it is counted, then by HSE06's own states, at 0 and −1, (0/−1) lies 0.21 eV above the valence-band top. The energy of so spread a hole depends on the cell. At its one k-point, the perfect crystal's highest filled level lies 0.23 eV below the valence-band top, and the hole gains up to 0.10 eV by exchange with itself.", "No starting structure put a second hole into the first one's distortion, so a state with two may lie lower than any here, which would deepen its level or add one.", "HSE06 often makes so wide a gap too narrow, by a few tenths of an eV or, in the widest, by over 2 eV, so levels may lie further from one edge or both than is given, and one just inside the true gap may be missed.", "The remaining notes are on the crystal's structure and ground state.", "Learned potentials relaxed some other structures of this formula and put them higher, and DFT didn't calculate them, so one may still be lower."]}, "run_times": {"this_property": ["Our DFT code, r²SCAN single point (36 atoms, 18 k-points): 13 s on 4 vCPUs (Intel Xeon).", "Our DFT code, HSE06 single point with band energies (36 atoms, 9 k-points, bands at 2 k-points): 2.0 min on 16 vCPUs (Intel Xeon).", "Our DFT code, r²SCAN single point with band energies (36 atoms, 36 k-points, bands at 4 k-points): 13 s on 16 vCPUs (AMD EPYC).", "Our DFT code, r²SCAN DFPT Γ-point phonons, permittivity and Born charges with their ground state (36 atoms, 18 k-points, further k-points of its own for the field's response): 63 s on 16 vCPUs (Intel Xeon).", "pydefect, finite-size charge corrections, 31 runs: 2 to 5 s each on 4 vCPUs, summing to 81 s.", "Its runs, timed or not, include those on the perfect crystal, and the semilocal search for the defect's structures."]}}